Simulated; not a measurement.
{"material": "amorphous SiO₂/largely crystalline HfO₂ with an oxide layer of 75% Ge and 25% Dy", "family": "dipole layers between amorphous silica and largely crystalline hafnia", "design": {"dopant": "Dy", "codopant": "Ge", "share": 75}, "added_cations_1e14_per_cm2": {"Dy": 1.81, "Ge": 5.44}, "method": "Learned potentials made this structure. NEP89 quenched the two films, and PET-MAD relaxed them, and then, with every mass set to 25 u, melted the middle of the stack at 5000 K, held it at 3200 K for 4.5 ps, cooled it to 1400 K in 9 ps and then to 100 K, and relaxed it. r²SCAN in our DFT code at 500 eV (PAW, Γ point, dipole correction) then relaxed it for up to 12 steps, towards 0.12 eV/Å. Atoms tagged 0 stayed where the potentials put them, and those tagged 2 moved as one body. The undoped stacks' and crystalline oxides' values were calculated beforehand in our DFT code, with the same PAW files. A threshold shift is the vacuum step of a blank, which is the same stack with a layer of HfO₂, less this stack's. The learned potential is poor for open 4f shells, so it melted Y in place of Dy, and only the DFT relaxation tells the two apart. There Dy is trivalent, with its 4f electrons held in the core, so their levels are left out of the gap.", "check_against_measurements": "This method missed its check: for six elements, differences between mean shifts were 0.32 V off, where 0.25 was allowed and predicting no change gives 0.44. That supports a large change's direction, and not its size. The other quantities are unchecked. Measured with Dy alone, in other stacks: about −0.25 V from a 1 nm cap, of which an unknown share reached the interface (Van Elshocht et al., Journal of Vacuum Science and Technology B 27, 209, 2009). No measured shift was compared for Ge.", "limits": "There is no silicon channel, gate metal or fixed charge, and the layer was put at the interface by hand. The potentials have no explicit long-range electrostatics. PET-MAD's energies favour large dipoles more than r²SCAN's do, so it probably exaggerates differences between layers. The slab's free faces can set its gap. The melt's height is fixed by an assumed volume for each oxide, which the added thickness mostly repeats.", "note": "This is one small glass. Its step scatters from glass to glass by 0.6 to 1.2 V, depending on the layer, so only the mean of many is a prediction. A state's shares are as our DFT code divides it among the atoms, and another division would give other shares.", "caution": "Some of these results are doubtful; see the notes after them.", "zero_of_the_shifts": "The blank only adds HfO₂ to HfO₂, which should shift nothing, yet its vacuum step lies 0.26 ± 0.05 V from that of the stack with no layer, for an unknown cause. So the zero of these shifts is unsure by about that much, and those from the blank were mostly more negative than the measured ones. This layer's mean shift is negative from the blank and positive from the stack with no layer, so the calculation doesn't show which way it moves a threshold.", "threshold_shift_of_all_cells_V": {"mean": -0.14, "standard_error": 0.072, "cells": 127, "mean_from_the_stack_with_no_layer": 0.128}, "r2SCAN": {"vacuum_step_hafnia_less_silica_eV": -2.229, "slab_gap_eV": 4.169, "highest_filled_state_shares": {"Si": 0.0, "O": 0.95, "Hf": 0.02, "Ge": 0.01, "Dy": 0.01}, "lowest_empty_state_shares": {"Si": 0.0, "O": 0.39, "Hf": 0.6, "Ge": 0.01, "Dy": 0.0}, "threshold_shift_V": 0.833, "largest_force_left_eV_per_angstrom": 0.104, "dopants": {"Dy": {"effective_coordination_number": 4.6, "oxygen_bond_angstrom": 2.214, "share_of_its_oxygens_on_Si": 0.2, "share_of_its_oxygens_on_Hf": 0.5}, "Ge": {"effective_coordination_number": 4.24, "oxygen_bond_angstrom": 1.782, "share_of_its_oxygens_on_Si": 0.17, "share_of_its_oxygens_on_Hf": 0.67}}, "Si_O_Si_bridges": 45, "oxygens_on_one_Si": 6, "O_O_bonds": 0}, "structure_from_the_learned_potentials": {"cell_angstrom": [10.5, 10.5, 29.0], "elements": "Si O O Si O O O O O O O O O O Si O O O O Si O Si O Si O O O Si O O Si O Si Si O O O O O Si O O Si Si Si Si Si O O O O O O Si Si O O O Si Si Si Si O O O O O O Si Si O O O O Hf O O Hf Hf O O Hf O O O O O Hf Hf O O Hf Hf O O Hf O O O O O Hf O O O Hf Hf Hf O O Hf O O O Hf O O O O O O O O Hf O Hf Hf Hf Hf O O O O O O O O Hf Hf Hf Hf O O O Ge Dy O O O O O O O O Ge O Ge Dy O Ge O O Ge O Ge O O", "tags": "10011111001101001000000010101101100110010001010000011001001111001111100122122122222111111222112121112121222112121222112211221121211122121222111111111111111111111111111", "positions_angstrom": [[5.398, 5.22, 9.844], [6.033, 1.217, 6.232], [3.886, 8.082, 8.548], [3.218, 4.26, 11.799], [1.107, 1.258, 11.837], [0.136, 6.7, 11.617], [10.105, 0.62, 9.747], [6.842, 4.627, 10.282], [4.447, 2.524, 7.958], [1.002, 2.716, 5.195], [3.315, 2.702, 12.321], [7.427, 1.713, 14.143], [8.086, 0.843, 7.918], [1.509, 7.902, 9.695], [3.244, 1.565, 8.488], [6.092, 9.52, 7.764], [1.618, 4.513, 11.547], [9.304, 9.105, 7.967], [6.905, 5.936, 5.96], [1.547, 9.244, 5.799], [5.449, 5.414, 8.211], [9.769, 4.477, 8.428], [0.288, 3.91, 7.327], [2.596, 6.413, 5.922], [6.584, 0.228, 12.167], [10.462, 9.365, 5.52], [7.552, 2.539, 11.53], [6.982, 0.121, 6.934], [3.792, 5.154, 12.988], [4.094, 4.394, 10.394], [2.14, 1.703, 5.81], [9.327, 4.462, 11.569], [5.927, 7.165, 12.071], [4.805, 9.402, 8.735], [7.857, 9.764, 5.866], [8.884, 3.39, 9.259], [2.284, 7.939, 12.218], [8.753, 5.523, 7.737], [1.642, 5.239, 5.324], [2.696, 1.39, 11.629], [5.622, 3.816, 6.059], [9.032, 7.354, 5.903], [8.516, 5.862, 6.173], [7.683, 1.345, 12.626], [4.952, 2.414, 6.408], [10.359, 0.366, 11.362], [9.152, 8.893, 6.331], [4.192, 6.049, 5.902], [2.104, 0.169, 5.258], [2.278, 7.878, 5.217], [9.487, 4.816, 5.312], [2.879, 1.678, 10.036], [0.145, 9.29, 11.475], [5.515, 5.344, 6.575], [2.284, 7.912, 8.299], [5.316, 9.521, 10.254], [2.138, 6.531, 7.477], [2.01, 1.713, 7.446], [8.931, 10.382, 8.912], [1.012, 7.979, 11.229], [0.219, 5.182, 11.098], [8.139, 3.753, 10.677], [3.814, 0.082, 8.326], [1.738, 9.137, 7.402], [0.21, 5.236, 9.486], [9.156, 0.705, 12.359], [5.295, 6.606, 10.693], [3.414, 0.072, 12.276], [6.736, 9.597, 11.043], [0.465, 4.179, 5.737], [3.65, 2.209, 5.46], [7.122, 8.162, 11.658], [7.364, 10.165, 23.739], [2.116, 3.154, 23.756], [7.243, 8.342, 19.643], [2.116, 10.159, 23.744], [4.559, 6.651, 23.805], [2.204, 8.414, 19.532], [5.988, 3.154, 22.265], [9.803, 3.158, 23.802], [7.363, 3.162, 23.732], [0.743, 10.16, 22.272], [9.805, 6.662, 23.796], [4.912, 8.13, 12.903], [8.608, 9.594, 15.854], [8.814, 6.162, 16.128], [0.504, 8.88, 18.098], [4.867, 10.426, 18.34], [2.102, 5.132, 19.539], [2.116, 6.662, 23.755], [4.56, 3.149, 23.8], [0.745, 3.161, 22.281], [4.954, 6.013, 18.49], [1.244, 3.215, 19.963], [10.129, 4.909, 21.987], [4.88, 8.321, 16.133], [2.152, 8.407, 21.792], [3.397, 10.111, 19.826], [0.883, 10.157, 20.213], [5.404, 10.232, 16.357], [7.4, 8.409, 21.787], [1.732, 9.463, 15.967], [10.127, 8.41, 21.981], [3.494, 6.906, 19.593], [2.155, 4.912, 21.799], [8.658, 8.41, 23.369], [3.408, 1.402, 23.378], [7.536, 1.37, 19.646], [6.359, 6.474, 20.1], [7.402, 4.917, 21.783], [2.208, 1.314, 19.708], [4.559, 10.152, 23.803], [8.701, 7.344, 18.882], [9.805, 10.16, 23.795], [8.655, 1.409, 23.366], [7.399, 1.41, 21.781], [6.337, 1.32, 18.092], [6.764, 4.914, 17.965], [10.128, 1.413, 21.982], [4.872, 1.403, 21.981], [8.97, 0.999, 17.985], [8.642, 3.044, 16.576], [4.877, 4.906, 21.99], [3.408, 8.401, 23.378], [2.195, 0.846, 15.904], [7.781, 4.636, 19.749], [8.655, 4.909, 23.369], [10.137, 2.841, 18.007], [5.99, 10.155, 22.27], [3.981, 3.18, 15.781], [6.455, 3.184, 20.163], [5.728, 8.318, 18.193], [2.152, 1.414, 21.793], [4.876, 8.403, 21.987], [4.465, 6.311, 16.567], [7.365, 6.661, 23.748], [3.172, 8.938, 17.487], [0.746, 6.66, 22.278], [5.994, 6.656, 22.275], [3.411, 4.903, 23.383], [10.19, 6.825, 17.606], [3.852, 4.473, 18.908], [6.145, 10.198, 20.08], [3.517, 1.594, 18.17], [7.586, 6.536, 14.544], [4.784, 4.86, 14.816], [7.927, 9.886, 10.04], [8.664, 9.948, 19.818], [0.347, 7.769, 15.902], [3.28, 8.842, 14.764], [6.528, 6.068, 13.112], [9.377, 4.853, 18.243], [1.378, 3.276, 17.096], [0.947, 6.808, 20.198], [8.007, 4.676, 16.673], [8.88, 7.49, 13.816], [2.78, 2.322, 16.63], [7.45, 0.877, 16.094], [0.505, 9.718, 14.366], [10.105, 10.26, 18.822], [6.466, 7.643, 15.292], [0.792, 1.076, 18.315], [3.416, 8.977, 12.968], [1.41, 5.957, 17.878], [9.674, 8.681, 14.837], [7.014, 4.864, 15.178], [8.933, 2.915, 19.745]]}, "structure_after_r2SCAN": {"cell_angstrom": [10.5, 10.5, 29.0], "elements": "Si O O Si O O O O O O O O O O Si O O O O Si O Si O Si O O O Si O O Si O Si Si O O O O O Si O O Si Si Si Si Si O O O O O O Si Si O O O Si Si Si Si O O O O O O Si Si O O O O Hf O O Hf Hf O O Hf O O O O O Hf Hf O O Hf Hf O O Hf O O O O O Hf O O O Hf Hf Hf O O Hf O O O Hf O O O O O O O O Hf O Hf Hf Hf Hf O O O O O O O O Hf Hf Hf Hf O O O Ge Dy O O O O O O O O Ge O Ge Dy O Ge O O Ge O Ge O O", "tags": "10011111001101001000000010101101100110010001010000011001001111001111100122122122222111111222112121112121222112121222112211221121211122121222111111111111111111111111111", "positions_angstrom": [[5.403, 5.225, 9.835], [6.033, 1.217, 6.232], [3.886, 8.082, 8.548], [3.225, 4.275, 11.78], [1.126, 1.249, 11.834], [0.153, 6.692, 11.632], [10.127, 0.624, 9.733], [6.851, 4.658, 10.29], [4.447, 2.524, 7.958], [1.002, 2.716, 5.195], [3.324, 2.725, 12.316], [7.458, 1.815, 14.086], [8.086, 0.843, 7.918], [1.531, 7.902, 9.713], [3.244, 1.565, 8.488], [6.092, 9.52, 7.764], [1.622, 4.507, 11.54], [9.304, 9.105, 7.967], [6.905, 5.936, 5.96], [1.547, 9.244, 5.799], [5.449, 5.414, 8.211], [9.769, 4.477, 8.428], [0.288, 3.91, 7.327], [2.596, 6.413, 5.922], [6.608, 0.22, 12.189], [10.462, 9.365, 5.52], [7.535, 2.523, 11.459], [6.982, 0.121, 6.934], [3.82, 5.198, 12.936], [4.103, 4.394, 10.378], [2.14, 1.703, 5.81], [9.33, 4.448, 11.566], [5.933, 7.194, 12.031], [4.805, 9.402, 8.735], [7.857, 9.764, 5.866], [8.881, 3.387, 9.246], [2.256, 7.99, 12.265], [8.753, 5.523, 7.737], [1.642, 5.239, 5.324], [2.706, 1.42, 11.613], [5.622, 3.816, 6.059], [9.032, 7.354, 5.903], [8.516, 5.862, 6.173], [7.695, 1.371, 12.586], [4.952, 2.414, 6.408], [10.373, 0.371, 11.345], [9.152, 8.893, 6.331], [4.192, 6.049, 5.902], [2.104, 0.169, 5.258], [2.278, 7.878, 5.217], [9.487, 4.816, 5.312], [2.871, 1.71, 10.027], [0.118, 9.286, 11.465], [5.515, 5.344, 6.575], [2.284, 7.912, 8.299], [5.32, 9.536, 10.256], [2.138, 6.531, 7.477], [2.01, 1.713, 7.446], [8.943, 10.392, 8.904], [1.008, 7.985, 11.237], [0.222, 5.178, 11.099], [8.141, 3.761, 10.656], [3.814, 0.082, 8.326], [1.738, 9.137, 7.402], [0.202, 5.234, 9.492], [9.173, 0.739, 12.341], [5.29, 6.614, 10.678], [3.46, 0.109, 12.227], [6.746, 9.618, 11.031], [0.465, 4.179, 5.737], [3.65, 2.209, 5.46], [7.134, 8.175, 11.617], [7.519, 10.408, 23.693], [2.271, 3.397, 23.71], [7.356, 8.572, 19.594], [2.271, 10.402, 23.698], [4.714, 6.894, 23.759], [2.334, 8.656, 19.464], [6.143, 3.397, 22.219], [9.958, 3.401, 23.756], [7.518, 3.404, 23.686], [0.898, 10.402, 22.226], [9.96, 6.904, 23.75], [4.906, 8.14, 12.869], [8.732, 9.797, 15.796], [8.907, 6.343, 16.078], [0.609, 9.099, 18.044], [4.986, 10.663, 18.293], [2.239, 5.377, 19.49], [2.271, 6.904, 23.709], [4.714, 3.392, 23.754], [0.9, 3.403, 22.235], [5.082, 6.239, 18.455], [1.386, 3.457, 19.925], [10.283, 5.152, 21.941], [4.982, 8.532, 16.085], [2.307, 8.65, 21.746], [3.516, 10.357, 19.773], [1.011, 10.388, 20.165], [5.521, 10.44, 16.324], [7.555, 8.651, 21.741], [1.818, 9.656, 15.909], [10.282, 8.653, 21.935], [3.618, 7.14, 19.548], [2.31, 5.154, 21.753], [8.813, 8.652, 23.323], [3.563, 1.644, 23.332], [7.661, 1.594, 19.591], [6.491, 6.712, 20.069], [7.557, 5.16, 21.737], [2.328, 1.564, 19.65], [4.714, 10.394, 23.757], [8.796, 7.589, 18.798], [9.96, 10.402, 23.749], [8.81, 1.652, 23.32], [7.554, 1.653, 21.735], [6.446, 1.554, 18.053], [6.885, 5.14, 17.951], [10.282, 1.655, 21.936], [5.027, 1.645, 21.935], [9.085, 1.197, 17.924], [8.716, 3.246, 16.536], [5.032, 5.148, 21.944], [3.563, 8.644, 23.332], [2.289, 1.035, 15.84], [7.923, 4.86, 19.707], [8.81, 5.152, 23.324], [10.237, 3.059, 17.925], [6.144, 10.398, 22.224], [4.096, 3.363, 15.713], [6.592, 3.418, 20.122], [5.842, 8.547, 18.152], [2.307, 1.657, 21.747], [5.03, 8.646, 21.941], [4.576, 6.536, 16.547], [7.52, 6.903, 23.702], [3.264, 9.151, 17.446], [0.901, 6.903, 22.232], [6.149, 6.898, 22.229], [3.566, 5.145, 23.337], [10.296, 7.02, 17.546], [3.98, 4.702, 18.866], [6.27, 10.436, 20.04], [3.612, 1.817, 18.094], [7.65, 6.713, 14.495], [4.834, 5.078, 14.774], [7.938, 9.933, 10.046], [8.789, 10.175, 19.783], [0.426, 7.957, 15.849], [3.365, 8.994, 14.733], [6.564, 6.154, 13.114], [9.504, 5.069, 18.205], [1.472, 3.473, 17.006], [1.075, 7.06, 20.148], [8.084, 4.877, 16.63], [8.948, 7.67, 13.765], [2.874, 2.52, 16.545], [7.547, 1.063, 16.052], [0.617, 9.882, 14.294], [10.227, 10.481, 18.779], [6.56, 7.86, 15.228], [0.898, 1.314, 18.288], [3.436, 9.03, 12.926], [1.526, 6.165, 17.828], [9.767, 8.866, 14.765], [7.052, 5.06, 15.187], [9.06, 3.128, 19.684]]}, "notes_on_the_results": {"known_limit": "Where our DFT code holds a lanthanide's 4f shell in the core, it uses pslibrary's PAW files with an added f projector. That projector was set by agreement with VASP, so a repeat in VASP isn't wholly independent. "}, "run_times": ["melt and quench of 2 cells with the learned potential PET-MAD, 64 runs (167 atoms): 2,056 to 4,812 s each on 4 vCPUs (AMD EPYC, Intel Xeon).", "r²SCAN relaxation in our DFT code, 127 runs (167 atoms): 103 to 2,742 s each on 16 vCPUs (AMD EPYC, Intel Xeon).", "HSE06 single point in our DFT code, 4 runs (167 atoms): 572 to 2,752 s each on 16 vCPUs (AMD EPYC, Intel Xeon)."]}